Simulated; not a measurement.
{"defect": "a vacancy of O", "place": "2.1 Å into the amorphous Al₂O₃ from interface 1, monolayer WSe₂ under amorphous Al₂O₃", "stack": "amorphous Al₂O₃ on monolayer WSe₂", "series": ["the O vacancy in a stack of amorphous Al₂O₃ on monolayer WSe₂, by its depth at interface 1, monolayer WSe₂ under amorphous Al₂O₃"], "model": "The clean cell has 220 atoms and is 13.2 × 11.4 Å in the plane. It repeats 6 Å of monolayer WSe₂ and 13 Å of amorphous Al₂O₃, with no vacuum. The periodic stack alternates unstrained monolayer WSe₂ with amorphous Al₂O₃, whose outermost O atoms are 11 Å apart, across van der Waals gaps. The oxide's faces have 2.7 H atoms per nm², in six hydroxyl groups and one water molecule that is bound to Al. The oxide was melted and quenched alone, between flat walls, on the learned potential NEP89, and then annealed on the learned potential PET-MAD, while a restraint kept the film from polarising along the normal. This one was chosen from 8 that r²SCAN+rVV10 relaxed, by their energies, gaps, built-in fields and odd coordinations. r²SCAN+rVV10 aged it by keeping whichever of 126 local disturbances lowered it, and relaxed its atoms and its period. It is one model of many possible local structures.", "method": "Plane-wave PAW DFT in our DFT code, with waves that fade out about a cutoff of 510 eV and end at 561, the one k-point (¼, ¼, ¼) and 0.01 eV of Gaussian smearing. The meta-GGA r²SCAN and the screened hybrid HSE06 each relaxed all the atoms, at a fixed lattice. In this stack r²SCAN has rVV10 and HSE06 has D3(BJ), and the others have no dispersion. In the model that corrects for periodic images, the sheet has its bulk crystal's permittivities over one layer's spacing, and a further 0.6 Å of vacuum, with smoothed edges, parts it from the insulator on each side. That width was fitted to the far atoms' potentials in 58 charged states of such stacks with glasses, and in five with h-BN. The learned potential PET-MAD, which knows no charge, relaxed 48 starts near this site and proposed 17 forms. Rough neutral single points, and then the relaxed states' orbitals, suggested which charges could be stable with the Fermi level between about -1.6 and 3.1 eV on HSE06's scale below. No charge past ±4 was tried, nor past ±2 in a cell that differs from the clean one only by an O atom or an added H. r²SCAN relaxed the likeliest forms, and some that were built by rule, with the charge +2, +1 or 0. In each charge that it held, it also relaxed any new form among the lowest two that another learned potential found from those forms and 32 or more distortions. That search had two rounds, whose starts and forms are counted together, repeats included. The second had more and other distortions, and handed up to twice as many forms to r²SCAN. HSE06 relaxed the lowest of them and further starts, with the charge +2, +1 or 0. Each charge's lowest state was then solved again, in every functional, with a free spin and a search for lower electronic states. A charge counts only if it stays at the defect. Its periodic images are removed by this study's own solution of Komsa and Pasquarello's model, with a Gaussian charge and a fitted dipole between layers of calculated permittivity, lined up at the far atoms. As a check, HSE06 relaxed each state again in a cell of twice the area, without that search. A layer's band edges are calculated apart, in the same functional on a k-mesh, and lined up by the potential at its inner atoms. They are the bulk material's, and lack a thin layer's confinement, though a monolayer's are those of the lone sheet. A crystal's have r²SCAN's shift from spin–orbit coupling, which nothing else has, and a glass's lie in the tails of its bands. No energy has vibrations or temperature.", "known_errors": "Against 10 measured levels of dangling bonds at Si and SiC under SiO₂, HSE06 was 0.58 eV off on average (28% of the gap). That failed our check, as it did no better between like cases than predicting no change. On Si its +1/0 levels were on average 0.31 eV too low (28%), and its 0/−1 levels 0.13 eV too high (12%). On SiC those of a C adatom over a second-layer C, which may not be the measured centre, were 2.01 eV too high (62%). Against 46 measured levels of main-group defects in bulk crystals, placed in the middle of such stacks' channels, HSE06 gave a value for 43, and was 0.13 eV off on average (7% of the gap). That missed our marks, but beat predicting no change between like cases. Against 24 measured levels of transition metals placed likewise, HSE06 was 0.18 eV off on average (13% of the gap). That passed our check. Against 9 measured levels in insulators, which are less surely assigned, HSE06 gave a value for 7, and was 0.54 eV off on average (8% of the insulator's calculated gap), mostly too low. That missed our marks, but beat predicting no change between like cases. Against 36 measured valence offsets at insulators, HSE06 was 0.73 eV off on average (36% of their size), mostly too low. That missed our marks, but beat predicting no change between like cases. HSE06's isotropic hyperfine couplings were a median of 22% from 9 measured ones. That missed our marks, but beat predicting no change between like cases. A 4×4 k-mesh moved r²SCAN's formation energies of seven defects by up to 0.03 eV (about 1%) in a stack on Si that is 12 Å wide, and a Si vacancy's by 0.18 eV (about 5%) in one of 11 Å. The search for forms had one round unless the method says two, and it can miss a lower one, above all in a glass. After one round, a harder search put some charge over 0.1 eV lower in r²SCAN in 18 of 70 random defects, by 0.55 eV on average (19% of those formation energies) and up to 1.3. After two, a third round did so in 8 of 50 others, by 0.47 eV on average (23% of those formation energies) and up to 1.0. A state with fewer than two unpaired electrons had our DFT code's light search for lower electronic states, and its standard one lowered none of 180 such states. In 139 defects, VASP's r²SCAN levels on the same structures differed by 0.02 eV on average (0.8% of the first layer's HSE06 gap).", "notes": ["A cell of twice the area moves HSE06's energy of charge +2 by +0.18 eV, so the values aren't converged to better than that.", "No vacancy was annealed. An ionic glass can close up around an ionised one, so charge +2 may reach lower forms, which would raise its levels. In two bulk cells of amorphous IGZO, anneals gained 0.5 to 0.9 eV, though much of that may have been the glass's own ageing.", "The defect may have further levels in its own layer's wider gap, since a charge whose orbital lies in the bands of monolayer WSe₂ can't be kept on it here.", "At a level outside the gap of monolayer WSe₂, one of the two charges would in time give its carrier to those bands. It stays at the defect here, since this thin cell's gap is wider or its own atoms hold it."], "conventions": "Edges, levels and orbitals count from each functional's own valence edge of monolayer WSe₂, where that layer comes nearest to the defect. A formation energy has the Fermi level there, and exchanges atoms with O₂ molecules. Atoms keep their numbers in the clean stack. The near atoms' places count from the defect's centre, with z across the layers. Each is at its periodic image nearest that, so a bond may cross the cell's edge. An IAO charge is an atom's charge in our DFT code's intrinsic atomic orbitals. A distortion leaves out any shift of the whole sheet against the film.", "the_site_in_the_clean_stack_in_HSE06": {"atoms": [{"atom": "O201", "bonds_angstrom": ["Al 1.748", "Al 1.842", "Al 1.885"], "bond_angles_degrees": [95.6, 95.7, 112.0], "iao_charge": -0.92}], "distances_between_its_neighbours_angstrom": [2.66, 2.76, 3.01]}, "band_edges_eV": {"HSE06": {"monolayer WSe₂": {"valence": 0.0, "conduction": 1.75}, "amorphous Al₂O₃": {"valence": -2.38, "conduction": 3.06}}, "HISS": {"monolayer WSe₂": {"valence": 0.0, "conduction": 1.82}, "amorphous Al₂O₃": {"valence": -2.97, "conduction": 3.53}}, "TASK": {"monolayer WSe₂": {"valence": 0.0, "conduction": 1.49}, "amorphous Al₂O₃": {"valence": -1.86, "conduction": 4.26}}, "r²SCAN": {"monolayer WSe₂": {"valence": 0.0, "conduction": 1.41}, "amorphous Al₂O₃": {"valence": -1.72, "conduction": 2.57}}}, "lowest held charges as the Fermi level rises through the gap of monolayer WSe₂": {"HSE06": ["+2", "0"], "HISS": ["+2"], "TASK": ["+2"], "r²SCAN": ["+2", "0"]}, "charge_transition_levels": [{"charges": "+2/+1", "eV": {"HSE06": 2.1, "HISS": 2.28, "TASK": 2.0, "r²SCAN": 1.72}, "against monolayer WSe₂": {"over the conduction edge": ["HSE06", "HISS", "TASK", "r²SCAN"]}, "in_HSE06": {"both_charges_can_be_the_lowest": false, "mass_weighted_distortion_angstrom_root_u": 12.1, "note": "The two charges differ in their bonds, so the distortion and any relaxation energy include that rebonding, which may have a barrier.", "from the edges of monolayer WSe₂, eV": {"over_valence": 2.1, "under_conduction": -0.35}, "from the edges of amorphous Al₂O₃, eV": {"over_valence": 4.48, "under_conduction": 0.96}, "at the fixed atoms of charge +1": {"vertical_level_eV": -0.11, "relaxation_energy_eV": 2.21}, "eV in a cell of twice the area": 1.98}}, {"charges": "+2/0", "eV": {"HSE06": 1.68, "HISS": 1.89, "TASK": 1.53, "r²SCAN": 1.4}, "against monolayer WSe₂": {"in the gap": ["HSE06", "r²SCAN"], "over the conduction edge": ["HISS", "TASK"]}, "in_HSE06": {"both_charges_can_be_the_lowest": true, "mass_weighted_distortion_angstrom_root_u": 14.5, "note": "The two charges differ in their bonds, so the distortion and any relaxation energy include that rebonding, which may have a barrier.", "from the edges of monolayer WSe₂, eV": {"over_valence": 1.68, "under_conduction": 0.07}, "from the edges of amorphous Al₂O₃, eV": {"over_valence": 4.06, "under_conduction": 1.38}, "eV in a cell of twice the area": 1.62}}, {"charges": "+1/0", "eV": {"HSE06": 1.26, "HISS": 1.49, "TASK": 1.06, "r²SCAN": 1.08}, "against monolayer WSe₂": {"in the gap": ["HSE06", "HISS", "TASK", "r²SCAN"]}, "in_HSE06": {"both_charges_can_be_the_lowest": false, "note": "The two charges differ in their bonds, so the distortion and any relaxation energy include that rebonding, which may have a barrier.", "from the edges of monolayer WSe₂, eV": {"over_valence": 1.26, "under_conduction": 0.49}, "from the edges of amorphous Al₂O₃, eV": {"over_valence": 3.64, "under_conduction": 1.79}, "at the fixed atoms of charge 0": {"vertical_level_eV": -0.25, "relaxation_energy_eV": 1.51}, "eV in a cell of twice the area": 1.26}}], "U = E(q+1) + E(q−1) − 2E(q), in eV, by q": {"+1": {"HSE06": -0.83, "HISS": -0.8, "TASK": -0.94, "r²SCAN": -0.65}}, "charge_states": [{"charge": "+2", "formation_energy_eV": {"HSE06": 2.62, "HISS": 2.43, "r²SCAN": 3.35}, "in_HSE06": {"net_spin_moment_mu_B": 0, "atoms": [{"atom": "Al75", "bonds_angstrom": {"O138": 1.73, "O128": 1.74, "O149": 1.807, "O180": 1.895}, "bond_angles_degrees": [82.7, 95.6, 97.6, 110.2, 116.4, 154.8], "iao_charge": 1.38, "iao_charge_in_the_clean_stack": 1.35}, {"atom": "Al104", "bonds_angstrom": {"O138": 1.856, "O209": 1.868, "O210": 1.887, "O178": 1.919, "O175": 1.969}, "iao_charge": 1.32, "iao_charge_in_the_clean_stack": 1.34}, {"atom": "Al108", "bonds_angstrom": {"O136": 1.69, "O180": 1.742, "O183": 1.779, "O137": 1.822}, "bond_angles_degrees": [86.2, 102.7, 107.6, 113.2, 115.4, 129.5], "iao_charge": 1.33, "iao_charge_in_the_clean_stack": 1.28}, {"atom": "Al85", "bonds_angstrom": {"O203": 1.768, "O137": 1.773, "O115": 1.804, "O114": 1.834}, "bond_angles_degrees": [80.2, 86.1, 96.3, 115.2, 130.3, 146.9], "iao_charge": 1.4, "iao_charge_in_the_clean_stack": 1.38}, {"atom": "O136", "bonds_angstrom": {"Al108": 1.69, "Al55": 1.698}, "bond_angles_degrees": [107.4], "iao_charge": -0.96, "iao_charge_in_the_clean_stack": -0.9}, {"atom": "Al88", "bonds_angstrom": {"O200": 1.731, "O171": 1.76, "O165": 1.798, "O153": 1.911}, "bond_angles_degrees": [101.0, 102.4, 103.2, 105.5, 116.2, 125.1], "iao_charge": 1.33, "iao_charge_in_the_clean_stack": 1.32}, {"atom": "O135", "bonds_angstrom": {"Al95": 1.775, "Al57": 1.852, "Al102": 1.919}, "bond_angles_degrees": [98.9, 104.8, 126.6], "iao_charge": -0.88, "iao_charge_in_the_clean_stack": -0.86}, {"atom": "Al95", "bonds_angstrom": {"O155": 1.729, "O193": 1.761, "O135": 1.775, "O211": 1.822}, "bond_angles_degrees": [85.5, 103.6, 108.4, 108.5, 115.4, 126.9], "iao_charge": 1.38, "iao_charge_in_the_clean_stack": 1.31}], "distances_across_the_defect_angstrom": {"Al75–Al108": 3.09, "Al75–Al104": 3.35, "Al104–Al108": 3.54}, "new_bonds_angstrom": {"Al69–O163": 2.2, "Al75–O180": 1.9, "Al77–O186": 2.29, "Al81–O185": 2.16, "Al85–O114": 1.83, "Al88–O153": 1.91, "Al100–O211": 2.11, "Al104–O175": 1.97, "Al104–O178": 1.92}, "broken_bonds_angstrom": {"Al85–O136": 3.04, "Al88–O135": 2.57, "Al95–O138": 3.19, "Al95–O150": 2.55, "Al104–O183": 2.36, "Al112–O178": 2.85}, "largest_move_of_a_host_atom_angstrom": {"within 5 Å": 1.06, "beyond": 0.88}, "included_correction_for_periodic_images_eV": 0.34, "near_atoms_angstrom": {"Al75": [1.0, -1.09, 0.12], "O180": [1.75, 0.61, -0.26], "O138": [0.43, -0.73, 1.72], "Al108": [0.93, 1.99, 0.41], "O149": [-0.1, -2.49, -0.15], "O136": [-0.38, 2.5, -0.51], "O210": [-2.11, 1.0, 1.29], "O183": [0.57, 1.62, 2.12], "Al104": [-1.09, -0.02, 2.51], "Al55": [-1.74, 2.52, 0.5], "O128": [2.66, -1.6, 0.0], "Al91": [-1.81, -2.46, 0.6], "Al102": [1.47, 0.12, 3.01], "O209": [-2.02, -1.6, 2.15], "Al73": [3.37, 0.06, 0.4], "O148": [-3.05, -2.17, -0.5], "O167": [3.1, 0.39, 2.16], "O137": [1.62, 3.56, 1.03], "O178": [-0.08, -0.17, 4.13], "O175": [-2.2, 1.07, 3.71], "O155": [0.67, -3.83, 2.23], "O135": [2.02, -1.51, 3.85], "Al95": [1.97, -3.14, 3.13], "Al85": [1.39, 4.94, -0.05], "O193": [3.43, -3.2, 2.15], "O114": [2.05, -4.78, 0.04], "Al57": [0.77, -1.56, 5.22], "O115": [2.91, 4.73, -0.99], "O203": [-0.21, 5.69, 0.03], "O200": [4.24, 0.44, 4.58], "O165": [2.11, -0.42, 6.19], "O211": [2.76, -4.45, 4.12], "Al88": [3.76, -0.85, 5.62], "O171": [4.28, -2.46, 5.15], "O153": [4.82, -0.56, 7.19]}}, "change of HSE06's formation energy in a cell of twice the area, eV": 0.18, "higher_forms_without_the_electronic_search": {"HSE06": [{"eV_higher": 0.21, "net_spin_moment_mu_B": 0, "new_bonds_angstrom": {"Al75–O180": 1.89, "Al88–O153": 1.92, "Al100–O211": 2.13, "Al104–O175": 1.93, "Al104–O178": 1.94}, "broken_bonds_angstrom": {"Al88–O135": 2.52, "Al95–O138": 3.18, "Al112–O178": 2.84}}], "r²SCAN": [{"eV_higher": 0.17, "net_spin_moment_mu_B": 0, "new_bonds_angstrom": {"Al75–O180": 1.9, "Al77–O186": 2.27, "Al88–O153": 1.92, "Al100–O211": 2.13, "Al104–O175": 1.94, "Al104–O178": 1.94}, "broken_bonds_angstrom": {"Al88–O135": 2.51, "Al95–O138": 3.16, "Al112–O178": 2.85}}, {"eV_higher": 0.24, "net_spin_moment_mu_B": 0, "new_bonds_angstrom": {"Al55–O183": 2.08, "Al75–O180": 1.88, "Al77–O186": 2.11, "Al88–O153": 1.9, "Al98–O114": 2.13, "Al100–O211": 2.1, "Al104–O175": 1.91, "Al104–O178": 2.08}, "broken_bonds_angstrom": {"Al88–O135": 2.54, "Al95–O138": 3.36, "Al95–O150": 2.62, "Al102–O183": 2.72}}, {"eV_higher": 0.32, "net_spin_moment_mu_B": 0, "new_bonds_angstrom": {"Se30–Al106": 2.5, "Al69–O163": 2.06, "Al75–O114": 1.87, "Al81–O185": 2.18, "Al104–O175": 1.85, "Al104–O178": 2.06}, "broken_bonds_angstrom": {"Al95–O150": 2.61, "Al104–O138": 3.16, "Al106–O191": 2.81, "Al111–O183": 2.93}}, {"eV_higher": 0.53, "net_spin_moment_mu_B": 0, "new_bonds_angstrom": {"Se30–Al106": 2.5, "Al75–O180": 1.89, "Al81–O185": 2.17, "Al104–O175": 1.83, "Al104–O178": 2.09}, "broken_bonds_angstrom": {"Al95–O150": 2.6, "Al104–O138": 3.02, "Al106–O191": 2.75, "Al111–O183": 2.61}}]}}, {"charge": "+1", "formation_energy_eV": {"HSE06": 4.72, "HISS": 4.72, "r²SCAN": 5.07}, "in_HSE06": {"net_spin_moment_mu_B": 1, "atoms": [{"atom": "Al75", "bonds_angstrom": {"O128": 1.755, "O149": 1.796, "O138": 1.806}, "bond_angles_degrees": [97.7, 106.4, 109.1], "iao_charge": 0.99, "iao_charge_in_the_clean_stack": 1.35}, {"atom": "Al104", "bonds_angstrom": {"O138": 1.84, "O210": 1.877, "O209": 1.91, "O175": 1.913, "O178": 2.103, "O183": 2.247}, "iao_charge": 1.31, "iao_charge_in_the_clean_stack": 1.34}, {"atom": "Al108", "bonds_angstrom": {"O180": 1.656, "O136": 1.803, "O183": 1.805, "O137": 1.861}, "bond_angles_degrees": [84.7, 87.8, 91.7, 108.2, 123.4, 142.1], "iao_charge": 1.23, "iao_charge_in_the_clean_stack": 1.28}, {"atom": "Al63", "bonds_angstrom": {"O156": 1.723, "O182": 1.745, "O157": 1.834, "O152": 1.931}, "bond_angles_degrees": [97.9, 98.5, 101.9, 108.9, 120.2, 125.4], "iao_charge": 1.34, "iao_charge_in_the_clean_stack": 1.33}, {"atom": "O176", "bonds_angstrom": {"Al74": 1.814, "Al98": 1.847, "Al73": 1.873}, "bond_angles_degrees": [91.0, 94.1, 122.3], "iao_charge": -0.9, "iao_charge_in_the_clean_stack": -0.89}, {"atom": "Al88", "bonds_angstrom": {"O200": 1.719, "O171": 1.754, "O165": 1.806, "O153": 1.909}, "bond_angles_degrees": [100.5, 101.1, 104.7, 106.7, 116.3, 124.3], "iao_charge": 1.32, "iao_charge_in_the_clean_stack": 1.32}, {"atom": "O135", "bonds_angstrom": {"Al95": 1.765, "Al102": 1.808, "Al57": 1.847}, "bond_angles_degrees": [104.4, 108.9, 124.8], "iao_charge": -0.88, "iao_charge_in_the_clean_stack": -0.86}, {"atom": "Al95", "bonds_angstrom": {"O155": 1.725, "O193": 1.739, "O135": 1.765, "O211": 1.786}, "bond_angles_degrees": [89.0, 102.0, 109.0, 112.0, 115.5, 123.5], "iao_charge": 1.37, "iao_charge_in_the_clean_stack": 1.31}], "distances_across_the_defect_angstrom": {"Al75–Al108": 3.05, "Al75–Al104": 3.24, "Al104–Al108": 3.62}, "new_bonds_angstrom": {"Al55–O183": 1.99, "Al77–O186": 2.11, "Al81–O185": 2.15, "Al88–O153": 1.91, "Al98–O114": 2.03, "Al104–O175": 1.91, "Al104–O178": 2.1}, "broken_bonds_angstrom": {"Al63–O176": 2.35, "Al88–O135": 2.52, "Al95–O138": 3.34, "Al95–O150": 2.68, "Al100–O169": 2.63, "Al102–O183": 2.72}, "largest_move_of_a_host_atom_angstrom": {"within 5 Å": 0.9, "beyond": 0.81}, "hirshfeld_spins": {"Al75": 0.49, "Al108": 0.1}, "hyperfine_couplings_MHz": [{"atom": "Al75", "isotope": "Al-27", "isotropic": 883.2, "principal_values": [846.3, 846.5, 956.9]}, {"atom": "O138", "isotope": "O-17", "isotropic": -56.8, "principal_values": [-73.1, -49.0, -48.4]}, {"atom": "O149", "isotope": "O-17", "isotropic": -50.9, "principal_values": [-59.7, -46.7, -46.2]}, {"atom": "O180", "isotope": "O-17", "isotropic": -36.8, "principal_values": [-56.9, -26.9, -26.7]}], "localised_orbitals": [{"eV": 0.44, "spin": "up", "filling": 1.0, "share_on_the_near_atoms": 0.85, "largest_shares": {"Al75": 0.49, "O180": 0.09}}], "included_correction_for_periodic_images_eV": 0.06, "near_atoms_angstrom": {"Al75": [0.85, -0.96, 0.02], "O138": [0.57, -0.55, 1.76], "Al108": [1.27, 2.04, 0.35], "O149": [-0.08, -2.51, -0.01], "O210": [-2.06, 1.09, 1.23], "Al104": [-0.99, 0.15, 2.45], "O183": [0.23, 1.92, 1.82], "O180": [2.51, 1.28, -0.44], "O128": [2.56, -1.32, -0.14], "Al55": [-1.27, 2.62, 0.72], "Al91": [-1.73, -2.48, 0.71], "O136": [0.07, 3.09, -0.48], "O209": [-1.95, -1.48, 2.17], "Al102": [1.71, -0.02, 3.04], "Al73": [3.6, 0.13, 0.28], "O148": [-2.92, -2.3, -0.47], "O167": [3.2, 0.31, 2.11], "O137": [1.95, 3.57, 1.16], "O178": [0.1, 0.09, 4.24], "O175": [-2.14, 1.04, 3.68], "Al98": [3.69, -2.51, 0.52], "O155": [0.76, -3.84, 2.31], "O135": [2.04, -1.56, 3.92], "Al95": [2.08, -3.16, 3.17], "O176": [4.81, -1.11, 0.98], "O193": [3.52, -3.06, 2.19], "O157": [5.13, 0.75, -0.53], "Al74": [4.82, -0.37, 2.63], "O182": [-5.4, 1.43, -0.13], "Al57": [0.81, -1.58, 5.3], "O156": [-5.85, -1.35, -0.11], "O200": [4.26, 0.41, 4.53], "Al63": [-6.53, 0.17, 0.3], "O165": [2.14, -0.45, 6.18], "O152": [6.24, 0.76, 2.09], "O211": [2.87, -4.44, 4.13], "Al88": [3.79, -0.86, 5.59], "O171": [4.31, -2.47, 5.14], "O153": [4.83, -0.58, 7.17]}}, "change of HSE06's formation energy in a cell of twice the area, eV": 0.06, "higher_forms_without_the_electronic_search": {"HSE06": [{"eV_higher": 0.07, "net_spin_moment_mu_B": 1, "new_bonds_angstrom": {"Al81–O185": 2.17, "Al88–O153": 1.93, "Al98–O114": 2.11, "Al104–O175": 1.92, "Al104–O178": 2.17}, "broken_bonds_angstrom": {"Al88–O135": 2.5, "Al95–O138": 3.03, "Al95–O150": 2.54}}], "r²SCAN": [{"eV_higher": 0.05, "net_spin_moment_mu_B": 1, "new_bonds_angstrom": {"Al81–O185": 2.19, "Al88–O153": 1.94, "Al98–O114": 2.11, "Al104–O175": 1.93, "Al104–O178": 2.16}, "broken_bonds_angstrom": {"Al88–O135": 2.49, "Al95–O138": 3.0, "Al95–O150": 2.53}}]}}, {"charge": "0", "formation_energy_eV": {"HSE06": 5.98, "HISS": 6.2, "r²SCAN": 6.15}, "in_HSE06": {"net_spin_moment_mu_B": 0, "atoms": [{"atom": "Al75", "bonds_angstrom": {"O128": 1.791, "O149": 1.808, "O138": 1.844, "Al108": 2.506}, "bond_angles_degrees": [84.7, 93.9, 95.6, 106.2, 109.6, 155.3], "iao_charge": 0.89, "iao_charge_in_the_clean_stack": 1.35}, {"atom": "Al104", "bonds_angstrom": {"O138": 1.824, "O210": 1.871, "O209": 1.89, "O175": 1.92, "O178": 2.102}, "iao_charge": 1.32, "iao_charge_in_the_clean_stack": 1.34}, {"atom": "Al108", "bonds_angstrom": {"O180": 1.696, "O136": 1.824, "O183": 1.952, "Al75": 2.506}, "bond_angles_degrees": [82.6, 96.4, 97.2, 115.8, 118.9, 142.9], "iao_charge": 0.87, "iao_charge_in_the_clean_stack": 1.28}, {"atom": "Al50", "bonds_angstrom": {"O208": 1.827, "O173": 1.845, "O137": 1.911, "O158": 1.947, "O170": 1.979}, "iao_charge": 1.34, "iao_charge_in_the_clean_stack": 1.34}, {"atom": "O142", "bonds_angstrom": {"Al49": 1.819, "Al100": 1.822, "Al94": 1.905}, "bond_angles_degrees": [107.6, 114.1, 123.8], "iao_charge": -0.89, "iao_charge_in_the_clean_stack": -0.87}, {"atom": "Al88", "bonds_angstrom": {"O200": 1.717, "O171": 1.754, "O165": 1.805, "O153": 1.938}, "bond_angles_degrees": [98.8, 99.8, 103.0, 108.3, 117.1, 124.9], "iao_charge": 1.31, "iao_charge_in_the_clean_stack": 1.32}, {"atom": "O135", "bonds_angstrom": {"Al95": 1.77, "Al102": 1.817, "Al57": 1.849}, "bond_angles_degrees": [104.6, 110.3, 120.4], "iao_charge": -0.88, "iao_charge_in_the_clean_stack": -0.86}, {"atom": "Al95", "bonds_angstrom": {"O155": 1.728, "O193": 1.74, "O211": 1.768, "O135": 1.77}, "bond_angles_degrees": [89.4, 103.8, 107.3, 112.7, 113.5, 124.6], "iao_charge": 1.37, "iao_charge_in_the_clean_stack": 1.31}], "distances_across_the_defect_angstrom": {"Al75–Al108": 2.51, "Al75–Al104": 3.21, "Al104–Al108": 3.61}, "new_bonds_angstrom": {"Al50–O137": 1.91, "Al55–O183": 1.92, "Al75–Al108": 2.51, "Al77–O186": 2.18, "Al81–O185": 2.12, "Al88–O153": 1.94, "Al98–O114": 2.05, "Al104–O175": 1.92, "Al104–O178": 2.1}, "broken_bonds_angstrom": {"Al50–O142": 2.3, "Al88–O135": 2.45, "Al95–O138": 3.17, "Al95–O150": 2.74, "Al100–O169": 2.88, "Al102–O183": 2.71, "Al104–O183": 2.43, "Al108–O137": 2.84}, "largest_move_of_a_host_atom_angstrom": {"within 5 Å": 0.9, "beyond": 0.57}, "localised_orbitals": [{"eV": 0.22, "spin": "both", "filling": 1.0, "share_on_the_near_atoms": 0.87, "largest_shares": {"Al75": 0.32, "Al108": 0.28, "O180": 0.09, "O138": 0.06}}], "included_correction_for_periodic_images_eV": 0.0, "near_atoms_angstrom": {"Al75": [0.8, -0.95, 0.05], "Al108": [1.02, 1.54, -0.07], "O138": [0.52, -0.67, 1.86], "O149": [-0.09, -2.53, -0.01], "O183": [0.33, 1.91, 1.72], "O210": [-2.04, 1.06, 1.29], "Al104": [-1.03, 0.05, 2.5], "O128": [2.55, -1.24, -0.15], "Al55": [-1.21, 2.58, 0.79], "O136": [0.1, 3.06, -0.48], "O180": [2.69, 1.59, -0.33], "Al91": [-1.74, -2.54, 0.72], "O209": [-2.0, -1.54, 2.18], "Al102": [1.7, -0.03, 3.03], "Al73": [3.6, 0.23, 0.26], "O148": [-2.92, -2.36, -0.47], "O167": [3.2, 0.24, 2.11], "O178": [0.06, 0.04, 4.3], "O175": [-2.17, 0.99, 3.72], "O137": [2.12, 3.75, 1.32], "O155": [0.75, -3.83, 2.29], "O135": [2.05, -1.56, 3.95], "Al95": [2.1, -3.12, 3.12], "O193": [3.54, -3.02, 2.15], "Al57": [0.78, -1.59, 5.3], "Al50": [3.79, 4.1, 2.18], "O158": [2.44, 4.24, 3.57], "O173": [4.48, 2.72, 3.19], "O200": [4.27, 0.41, 4.55], "O170": [5.39, 3.48, 1.19], "O165": [2.11, -0.47, 6.21], "O211": [2.85, -4.39, 4.09], "Al88": [3.75, -0.87, 5.57], "Al94": [4.31, -4.55, 2.9], "O208": [4.02, -5.65, 1.5], "O171": [4.3, -2.49, 5.17], "Al100": [3.33, 4.87, 4.91], "O142": [4.77, 5.31, 3.88], "O153": [4.81, -0.6, 7.18], "Al49": [6.48, 5.27, 4.47]}}, "change of HSE06's formation energy in a cell of twice the area, eV": 0.06, "higher_forms_without_the_electronic_search": {"HSE06": [{"eV_higher": 0.08, "net_spin_moment_mu_B": 0, "new_bonds_angstrom": {"Al50–O137": 1.94, "Al75–Al108": 2.49, "Al77–O186": 2.24, "Al81–O185": 2.11, "Al98–O114": 2.1, "Al104–O175": 1.95, "Al104–O178": 2.01}, "broken_bonds_angstrom": {"Al95–O138": 2.92, "Al95–O150": 2.69, "Al100–O169": 2.86, "Al104–O183": 2.45, "Al108–O137": 2.87}}], "r²SCAN": [{"eV_higher": 0.05, "net_spin_moment_mu_B": 0, "new_bonds_angstrom": {"Al50–O137": 1.91, "Al55–O183": 1.86, "Al75–Al108": 2.55, "Al77–O186": 2.19, "Al81–O185": 2.17, "Al88–O153": 1.95, "Al98–O114": 2.09, "Al104–O175": 1.94, "Al104–O178": 2.09}, "broken_bonds_angstrom": {"Al50–O142": 2.31, "Al88–O135": 2.45, "Al95–O138": 3.17, "Al95–O150": 2.7, "Al100–O169": 2.82, "Al102–O183": 2.59, "Al108–O137": 3.33, "Al108–O183": 2.98}}, {"eV_higher": 0.08, "net_spin_moment_mu_B": 0, "new_bonds_angstrom": {"Al50–O137": 1.94, "Al75–Al108": 2.5, "Al77–O186": 2.28, "Al81–O185": 2.13, "Al98–O114": 2.1, "Al104–O175": 1.97, "Al104–O178": 2.02}, "broken_bonds_angstrom": {"Al95–O138": 2.88, "Al95–O150": 2.67, "Al100–O169": 2.82, "Al104–O183": 2.42, "Al108–O137": 2.87}}, {"eV_higher": 0.14, "net_spin_moment_mu_B": 0, "new_bonds_angstrom": {"Al50–O137": 1.94, "Al75–Al108": 2.49, "Al81–O185": 2.12, "Al88–O153": 2.0, "Al98–O114": 2.04, "Al104–O175": 1.97, "Al104–O178": 2.05}, "broken_bonds_angstrom": {"Al74–O200": 2.68, "Al88–O135": 2.42, "Al95–O138": 2.78, "Al95–O150": 2.68, "Al100–O169": 2.75, "Al104–O183": 2.32, "Al108–O137": 2.84}}, {"eV_higher": 0.52, "net_spin_moment_mu_B": 0}]}}], "to_add_to_HSE06's_formation_energies_eV": {"with O from amorphous Al₂O₃ that is in equilibrium with the element Al": -5.04}, "agreement_of_the_functionals": {"formation_energies_of_one_sign": "3 of 3"}, "run_times": ["r²SCAN relaxation in our DFT code (220 atoms): 133 s on 16 vCPUs (AMD EPYC).", "search of the defect's forms with the learned potential PET-MAD, 2 runs (219 atoms): 217 to 357 s each on 16 vCPUs (AMD EPYC, Intel Xeon).", "r²SCAN single point with a search for lower states in our DFT code (220 atoms): 331 s on 16 vCPUs (AMD EPYC).", "r²SCAN rough single points on the proposed forms in our DFT code, 5 runs (219 atoms): 43 to 268 s each on 16 vCPUs (Intel Xeon 6975P-C).", "r²SCAN relaxation in our DFT code, 25 runs (219 to 220 atoms): 14 to 31 s each on one H100.", "relaxations with a learned potential, and not DFT, 6 runs (219 atoms): 9 to 15 s each on one shared H100.", "r²SCAN single point with a search for lower states in our DFT code, 3 runs (219 atoms): 15 to 19 s each on one H100.", "HSE06 relaxation in our DFT code, 2 runs (220 to 440 atoms): 34 to 50 s each on one H200.", "HSE06 single point with a search for lower states in our DFT code (220 atoms): 45 s on one H200.", "HSE06 relaxation in our DFT code, 9 runs (219 to 439 atoms): 20 to 129 s each on one H100.", "HSE06 single point with a search for lower states in our DFT code, 5 runs (219 atoms): 40 to 72 s each on one H100.", "HISS single point with a search for lower states in our DFT code, 4 runs (219 to 220 atoms): 54 to 72 s each on one H100.", "TASK single point with a search for lower states in our DFT code, 3 runs (219 atoms): 14 to 21 s each on one H100.", "TASK single point with a search for lower states in our DFT code (220 atoms): 304 s on 16 vCPUs (AMD EPYC)."]}